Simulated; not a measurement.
{"series": "Capture at the levels of C_N–Ca_Al in wurtzite AlN", "what_changes": "the charge", "about": "These values are gathered from the members' own records, and the series may have further members that aren't given here. A pair of members is compared in the methods that have both. The methods disagree on it if two put it in opposite orders, each by more than any stated margin, and it's otherwise too close to tell if one is within that margin. Signs are counted likewise. A percentage is null where the mean size is within the margin. Agreement between methods doesn't show that they're right.", "quantities": [{"quantity": "the level above the valence band, in eV", "methods_and_checks": ["DFT, in supercells of 120 to 224 sites, with the screened hybrid HSE06, r²SCAN with 1/ε∞ of exact exchange (DD-r²SCAN), the middle-range hybrid HISS and plain r²SCAN. Each has its own band edges and its own curves, along the line between the two charges' minima. A small v is a vacancy. HSE06's levels passed their lab check, missing 55 measured ones, mostly in Si, Ge and GaN, by 0.13 eV on average (10% of the gap), while HISS's and r²SCAN's failed it. HSE06's differences within a host missed by 0.14 eV, nearly their own mean size, its only three in oxides were about 0.4 eV too shallow, and no gate oxide or silicon nitride was checked."], "members": [{"member": "(+1/0)", "note": "+1 is never the stable charge. Its own record has further notes.", "HSE06": 0.5, "DD-r²SCAN": 1.13, "HISS": 0.97, "r²SCAN": 0.11}, {"member": "(0/-1)", "note": "Its own record has further notes.", "HSE06": 1.35, "DD-r²SCAN": 1.66, "HISS": 1.65, "r²SCAN": 0.85}, {"member": "(-1/-2)", "note": "Its own record has further notes.", "HSE06": 3.27, "DD-r²SCAN": 3.88, "HISS": 3.84, "r²SCAN": 2.78}], "agreement": {"margin": 0.03, "all methods": {"on_each_member's_sign": {"agree": 3, "disagree": 0}, "on_each_pair's_order": {"agree": 3, "disagree": 0}}, "DD-r²SCAN against HSE06": {"on_each_member's_sign": {"agree": 3, "disagree": 0}, "on_each_pair's_order": {"agree": 3, "disagree": 0}, "mean_difference": 0.517, "mean_absolute_difference_as_percent_of_the_mean_size": 30.3, "mean_absolute_difference_in_changes_between_members_as_percent_of_their_mean_size": 11.6}, "HISS against HSE06": {"on_each_member's_sign": {"agree": 3, "disagree": 0}, "on_each_pair's_order": {"agree": 3, "disagree": 0}, "mean_difference": 0.447, "mean_absolute_difference_as_percent_of_the_mean_size": 26.2, "mean_absolute_difference_in_changes_between_members_as_percent_of_their_mean_size": 9.7}, "r²SCAN against HSE06": {"on_each_member's_sign": {"agree": 3, "disagree": 0}, "on_each_pair's_order": {"agree": 3, "disagree": 0}, "mean_difference": -0.46, "mean_absolute_difference_as_percent_of_the_mean_size": 27.0, "mean_absolute_difference_in_changes_between_members_as_percent_of_their_mean_size": 4.0}}}, {"quantity": "the mean of the two charges' relaxation energies, in eV", "methods_and_checks": ["DFT, in supercells of 120 to 224 sites, with the screened hybrid HSE06, r²SCAN with 1/ε∞ of exact exchange (DD-r²SCAN), the middle-range hybrid HISS and plain r²SCAN. Each has its own band edges and its own curves, along the line between the two charges' minima. A small v is a vacancy. These missed their lab check: 20 in HSE06, mostly in GaN, were too large by 0.17 eV on average (53% of their mean), as an offset and not a factor, though changes within a host were good to 28%."], "members": [{"member": "(+1/0)", "note": "+1 is never the stable charge. Its own record has further notes.", "HSE06": 0.72, "DD-r²SCAN": 0.88, "HISS": 0.93, "r²SCAN": 0.5}, {"member": "(0/-1)", "note": "Its own record has further notes.", "HSE06": 0.66, "DD-r²SCAN": 0.69, "HISS": 0.74, "r²SCAN": 0.57}, {"member": "(-1/-2)", "note": "Its own record has further notes.", "HSE06": 0.95, "DD-r²SCAN": 1.02, "HISS": 1.06, "r²SCAN": 0.92}], "agreement": {"margin": 0.03, "all methods": {"on_each_member's_sign": {"agree": 3, "disagree": 0}}, "DD-r²SCAN against HSE06": {"on_each_member's_sign": {"agree": 3, "disagree": 0}, "on_each_pair's_order": {"agree": 3, "disagree": 0}, "mean_difference": 0.0867, "mean_absolute_difference_as_percent_of_the_mean_size": 11.2, "mean_absolute_difference_in_changes_between_members_as_percent_of_their_mean_size": 44.8}, "HISS against HSE06": {"on_each_member's_sign": {"agree": 3, "disagree": 0}, "on_each_pair's_order": {"agree": 3, "disagree": 0}, "mean_difference": 0.133, "mean_absolute_difference_as_percent_of_the_mean_size": 17.2, "mean_absolute_difference_in_changes_between_members_as_percent_of_their_mean_size": 44.8}, "r²SCAN against HSE06": {"on_each_member's_sign": {"agree": 3, "disagree": 0}, "mean_difference": -0.113, "mean_absolute_difference_as_percent_of_the_mean_size": 14.6, "mean_absolute_difference_in_changes_between_members_as_percent_of_their_mean_size": 65.5}}}, {"quantity": "the classical barrier to capturing a hole, in eV, where the level is in the gap and the curves give one under 2.5", "methods_and_checks": ["DFT, in supercells of 120 to 224 sites, with the screened hybrid HSE06, r²SCAN with 1/ε∞ of exact exchange (DD-r²SCAN), the middle-range hybrid HISS and plain r²SCAN. Each has its own band edges and its own curves, along the line between the two charges' minima. A small v is a vacancy. These missed their lab check: half of 16 in HSE06 were 0.12 to 2.3 eV where the measured activation energy is under 0.09, so a high one doesn't show that the real capture is slow."], "members": [{"member": "(+1/0)", "note": "+1 is never the stable charge. Its own record has further notes. HSE06's, DD-r²SCAN's and HISS's rest on an extended curve.", "HSE06": 0.02, "DD-r²SCAN": 0.03, "HISS": 0.0, "r²SCAN": 0.07}, {"member": "(0/-1)", "note": "Its own record has further notes.", "r²SCAN": 0.05}, {"member": "(-1/-2)", "note": "Its own record has further notes. HSE06's, HISS's and r²SCAN's rest on an extended curve."}]}]}